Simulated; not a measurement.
{"formula": "CaFePuO6", "space_group": "P-31c", "property": "band gap", "method": {"name": "HSE06, without phonons or spin–orbit coupling", "program": "dft", "known_error": "We have no test on such magnets, and in our tests on four magnetic dioxides of actinides HSE06 missed the measured gap by 0.3 eV on average."}, "notes": ["The least direct gap is taken within one spin.", "HSE06's band edges were sought on its k-mesh, at points where the ground state's bands lie at or near their edges, and where its own levels pointed to a narrower gap. So a place that symmetry doesn't fix is usually taken from those bands, and is only rough.", "Excitations within a partly filled d shell can absorb light far below this gap.", "Spin–orbit coupling, which is left out, splits a partly filled f shell, and may change this gap markedly.", "Coordinates of k are in the reciprocal axes of the conventional cell.", "The remaining notes are on the crystal's structure and ground state.", "A partly filled 5f shell has several states in r²SCAN, and a calculation can end in one that is up to 0.1 eV per atom above the lowest, with another gap and another ranking of the magnetic orders.", "r²SCAN puts the filled 5f levels of plutonium too high and the empty ones too low, so the real gap may be much wider than r²SCAN's, as it was by 1.5 to 2 eV in our tests of three dioxides.", "r²SCAN+U can choose the wrong magnetic order, or give one to a crystal that really has none."], "caution": "The crystal's structure or ground state is in some doubt; see the notes after the results.", "values": {"band_gap_eV": 2.7, "gap_type": "indirect", "valence_top_at": "near k = (0.65, −0.31, 0.07)", "conduction_bottom_at": "Γ", "least_direct_gap_eV": 2.76, "least_direct_gap_at": "near k = (0.65, −0.31, 0.07)", "band_gap_with_spin_orbit_eV": null, "sizes_of_the_largest_moments_within_atomic_spheres_μB": {"Fe": 4.01, "Pu": 1.3}}, "structure": {"cell": {"a": 5.302, "c": 9.964}, "sites": [["Ca", "2b", 0, 0, 0], ["Fe", "2c", "1/3", "2/3", 0.25], ["Pu", "2d", "2/3", "1/3", 0.25], ["O", "12i", 0.0039, 0.3632, 0.6417]], "relaxed_in": "r²SCAN+U (U = 2.5 eV on Fe)", "starting_structure": "a calculated one from the Alexandria database"}, "ground_state": {"method": "r²SCAN+U", "program": "dft", "energy_above_hull_meV_per_atom": 54, "band_gap_eV": 1.57, "band_gap_with_spin_orbit_eV": 1.35, "magnetic_order": "ferromagnetic", "kind_of_order_is_decided_in_this_method": false}, "notes_on_the_results": {"notes": ["Both edges belong to the majority spin.", "HSE06 with spin–orbit coupling isn't set up here for magnets. The change that the coupling makes in r²SCAN+U would leave a gap of 2.49 eV, but what it does to this partly filled shell there needn't hold in HSE06.", "The remaining notes are on the crystal's structure and ground state.", "The ground state's moments on plutonium are the spins alone, without the orbital moments that spin–orbit coupling brings. The real moments on plutonium, and their order, may be quite different, or they may vanish.", "The magnetic order is undecided, since the lowest states are too close to rank with confidence."]}, "run_times": {"this_property": ["HSE06 single point with band energies, 2 runs (18 atoms, 48 k-points, bands at 4 k-points, spin-polarised): 2.9 to 3.4 min each on 16 vCPUs (AMD EPYC).", "PBEsol+U single point, 2 runs (18 atoms, 12 k-points, spin-polarised): 11 s each on 4 vCPUs (AMD EPYC).", "PBEsol+U search for the lowest filling of the orbitals (18 atoms, 12 k-points, spin-polarised, light settings): 63 s on 4 vCPUs (AMD EPYC).", "Together these used 1.8 vCPU-hours."]}}